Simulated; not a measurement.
{"formula": "KSrVO4", "space_group": "P2_12_12_1", "property": "relaxed structure and formation energy", "method": {"name": "r²SCAN", "program": "dft", "known_error": "On oxides and halides in our tests, it missed measured formation enthalpies by 0.07 eV per atom and volumes by 1% on average. Its competing phases and elements may have used any of our builds. Put on one zero, their energies agreed within 0.13 meV per atom in nine of ten, but about one magnetic run in fifty ended in another state."}, "notes": ["A learned potential took the relaxation's first steps, and DFT finished it. No distortion of lower symmetry was looked for, except any that an order of spins or orbitals brings, so the crystal may be unstable against one.", "The hull is built from a list of measured and predicted phases of these elements, in the same method. Most of those were relaxed by a learned potential and then loosely by DFT, which in a few left the potential's cell as it was.", "In our tests the cohesive energies of 22 transition metals missed by 0.4 eV per atom on average, and a compound carries its elements' errors in proportion.", "A label such as O1 counts that element's sites, in the structure's order.", "The formation energy is relative to bcc K, fcc Sr (ferromagnetic in r²SCAN, unlike the real metal; the moments lower that metal by about 8 meV per Sr atom), bcc V and O₂ molecules.", "In a chromate or an alkali metal's vanadate, the gap in r²SCAN can be too wide, as four were by 15 to 23% in our tests."], "values": {"formation_energy_eV_per_atom": -2.883, "energy_above_hull_meV_per_atom": 0, "cohesive_energy_eV_per_atom": 5.55, "band_gap_eV": 4.27, "gap_is_direct": true, "least_direct_gap_eV": 4.27, "density_g_per_cm3": 3.72, "volume_Å3_per_atom": 15.41, "magnetic_order": "none", "dimensions_of_bonding": 3, "is_polar": false, "nearest_neighbours_Å": {"V–O": 1.7, "Sr–O": 2.51, "K–O": 2.59}, "neighbours": {"K": "10 O at 2.59 to 3.39 Å and 1 V at 3.22 Å [1 more O at 3.79 Å]", "Sr": "8 O at 2.51 to 2.75 Å", "V": "4 O (1 at 1.70, 1 at 1.71 and 2 at 1.72 Å) [VO₄ tetrahedron, angles 106 to 113°]", "O1 and O4": "1 V at 1.71 to 1.72 Å, 2 Sr at 2.51 to 2.70 Å and 3 K at 2.86 to 3.12 Å", "O2": "1 V at 1.70 Å, 1 K at 2.59 Å and 2 Sr at 2.66 and 2.75 Å", "O3": "1 V at 1.72 Å, 2 Sr at 2.60 and 2.61 Å and 3 K (1 at 2.90, 1 at 2.94 and 1 at 3.39 Å)"}, "shortest_distances_of_other_pairs_Å": {"Sr–V": 3.28, "K–Sr": 3.75, "Sr–Sr": 3.87}, "lowest_mixture_of_other_formulas": [{"formula": "Sr3V2O8", "space_group": "R-3m", "share_of_atoms": 0.619, "formation_energy_eV_per_atom": -3.125, "structure_is_from": "the Materials Project"}, {"formula": "K3VO4", "space_group": "Pnma", "share_of_atoms": 0.381, "formation_energy_eV_per_atom": -2.372, "structure_is_by_analogy": true}], "energy_above_that_mixture_meV_per_atom": -44}, "measured": ["Measured at an unlisted temperature: a = 5.865 Å, b = 7.491 Å and c = 10.021 Å (Azrour et al., Materials Research Bulletin 35, 263, 2000; COD 1525595). The relaxed volume is 2.0% smaller. In the measured cell, the relaxed fractional coordinates put every atom within 0.05 Å of its measured place.", "Measured: volume 15.72 Å³/atom (diffraction)."], "structure": {"cell": {"a": 5.829, "b": 7.445, "c": 9.942}, "sites": [["K", "4a", 0.0165, 0.0926, 0.4224], ["Sr", "4a", 0.0208, 0.2505, 0.8013], ["V", "4a", 0.0157, 0.5253, 0.4161], ["O", "4a", 0.0066, 0.4299, 0.5732], ["O", "4a", 0.0684, 0.7477, 0.4367], ["O", "4a", 0.2362, 0.9843, 0.1687], ["O", "4a", 0.2439, 0.443, 0.3276]], "relaxed_in": "r²SCAN", "before_relaxation": {"source": "a measured one from the Crystallography Open Database", "space_group": "P2_12_12_1", "cell": {"a": 5.865, "b": 7.491, "c": 10.021}, "sites": [["K", "4a", 0.0135, 0.0927, 0.4214], ["Sr", "4a", 0.0178, 0.251, 0.8007], ["V", "4a", 0.0134, 0.5247, 0.4163], ["O", "4a", 0.006, 0.4319, 0.5754], ["O", "4a", 0.0601, 0.7468, 0.4356], ["O", "4a", 0.237, 0.981, 0.1679], ["O", "4a", 0.2424, 0.4449, 0.3273]]}}, "notes_on_the_results": {"notes": ["Through its 8 O, Sr shares faces with 2 Sr, edges with 2 V, and corners with 2 Sr and 4 V. Through its 4 O, V shares edges with 2 Sr, and corners with 4 Sr. That count leaves out K.", "Another structure of this formula, a measured one (COD 2002764) in space group Pnma, lies 3 meV per atom above the crystal, which counts as a tie, and has nearly the same volume.", "The relaxed crystal is itself among the listed phases, one from the Materials Project, and the Materials Project or the COD lists a sample in its space group.", "No moments survive from a start with parallel spins.", "The band gap is direct, at a point near k = (0, 0.17, 0). The valence bands are as high at Γ, to within 0.01 eV. The conduction bands are as low at a point near k = (0.12, 0, 0), to within 0.01 eV. Here k is in the reciprocal axes of the conventional cell."]}, "run_times": {"relaxation_and_ground_state": ["The learned potential PET-OMat, first guess at the structure, which DFT may not use (28 atoms): 9 s on 4 vCPUs (AMD EPYC).", "r²SCAN single point (28 atoms, 24 k-points, spin-polarised): 36 s on 4 vCPUs (AMD EPYC).", "r²SCAN single point (28 atoms, 90 k-points): 15 s on 16 vCPUs (AMD EPYC).", "r²SCAN relaxation (28 atoms, 24 k-points, 6 steps): 16 s on 16 vCPUs (AMD EPYC).", "r²SCAN single point with band energies, 2 runs (28 atoms, 24 k-points): 21 s (bands at 58 k-points) and 21 s (bands at 28 k-points) on 16 vCPUs (AMD EPYC).", "Together these used 22 vCPU-minutes."]}}